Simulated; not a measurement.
{"formula": "LaYS3", "space_group": "Pnma", "property": "refractive index and optical absorption", "method": {"name": "r²SCAN+rVV10 by independent particles, moved to HSE06's gap, without excitons, local fields, phonons or spin–orbit coupling", "program": "dft", "known_error": "In our tests on 54 crystals with direct gaps over 1.2 eV, it missed the refractive index measured below the gap by 3% on average, while Abbe numbers were about a quarter too high, and absorption near the edge was often only half the measured."}, "notes": ["r²SCAN+rVV10 misplaces the f levels of La, so the transitions from or to them are unreliable.", "The onsets share the error of HSE06's gap. In our tests on 150 semiconductors to which it gave 1 to 4 eV, HSE06 missed the measured gap by 0.3 eV on average, and was up to about 1 eV too narrow in ionic ones.", "The remaining notes are on the crystal's structure and ground state.", "The gap in r²SCAN+rVV10 is typically 20 to 30% too narrow, by our tests."], "caution": "The crystal's structure or ground state is in some doubt; see the notes after the results.", "values": {"refractive_index_at_long_wavelengths": 2.43, "electronic_permittivity": 5.89, "refractive_index_at_589_nm": 2.56, "refractive_index_at_589_nm_by_polarisation": {"along a": 2.61, "along b": 2.52, "along c": 2.55}, "birefringence_at_long_wavelengths": 0.075, "birefringence_at_589_nm": 0.089, "abbe_number": 14, "onset_of_direct_absorption_at_1_per_μm_eV": 3.58, "onset_above_band_gap_eV": 0.32, "onset_of_direct_absorption_at_10_per_μm_eV": 3.88, "direct_absorption_at_589_nm_per_μm": 0, "efficiency_of_an_ideal_solar_cell_0.5_μm_thick_by_direct_absorption_percent": 1.1}, "structure": {"cell": {"a": 7.423, "b": 9.981, "c": 6.764}, "sites": [["La", "4c", 0.0918, 0.25, 0.4653], ["Y", "4a", 0, 0, 0], ["S", "4c", 0.4458, 0.25, 0.6426], ["S", "8d", 0.1869, 0.5704, 0.6777]], "relaxed_in": "r²SCAN+rVV10", "starting_structure": "a guess, made by putting other elements into another crystal's structure, and relaxing or resizing it with learned potentials"}, "ground_state": {"method": "r²SCAN+rVV10", "program": "dft", "energy_above_hull_meV_per_atom": 26, "magnetic_order": "none"}, "notes_on_the_results": {"notes": ["Every transition is moved up by 0.76 eV, which makes the least direct gap 3.40 eV, as in HSE06. The band gap in HSE06 is 3.26 eV, and without phonons nothing is absorbed between the two.", "The transition across r²SCAN+rVV10's least direct gap, at Γ, is weak: its Kane energy 2|p|²/m is 0.35 eV, as a mean over polarisations (1.1 along a, 0.00 along b and 0.00 along c). The first transition at that point whose mean Kane energy is 1 eV or more lies 0.39 eV higher.", "Some polarisation reaches 1 per μm at 3.45 eV, and at 3.76 eV all of them do, a spread of 0.31 eV. By axis, it is first reached at 3.45 eV along a, 3.60 eV along b and 3.76 eV along c.", "Up to 10 eV, the mean ε₂, smoothed by 0.1 eV, has a peak of 9.2 at 4.9 eV.", "The remaining notes are on the crystal's structure and ground state.", "The crystal lies 26 meV per atom above another structure of this formula, one from the Materials Project in space group P2_1/m."]}, "run_times": {"this_property": ["HSE06 single point with band energies (20 atoms, 24 k-points, bands at 4 k-points): 24 s on 32 vCPUs (AMD EPYC).", "r²SCAN+rVV10 single point with independent-particle optics (20 atoms, 36 k-points, 18-point k-mesh for the optics, 239 bands, k·p interpolation between the k-points): 2.7 min on 4 vCPUs (AMD EPYC).", "r²SCAN+rVV10 single point with independent-particle optics (20 atoms, 36 k-points, 1 k-point for the optics, 109 empty bands): 50 s on 4 vCPUs (AMD EPYC).", "Together these used 27 vCPU-minutes."]}}